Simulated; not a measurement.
{"material": "amorphous AlScO₃ on 4H-SiC", "family": "amorphous insulators on GaN and silicon carbide", "design": {"channel": "4H-SiC", "host": "Al", "guest": "Sc", "share": 0.5, "nitrogen": 0}, "what": "band alignment of amorphous AlScO₃ on 4H-SiC(0001)", "method": "The line-up is the mean of 10 stacks in r²SCAN, and the insulator's edges are the median of 6 vibrating cells in dielectric-dependent PBE0. All were quenched with the learned potential PET-MAD. The channel's edges are HSE06's, with spin–orbit coupling. The code is our DFT code, but for the channel's lattice and spin–orbit shift and the permittivity, which are VASP's. The interfaces are abrupt, with no interlayer. A stack has a gap if r²SCAN gives it over 0.3 eV at its one k-point. The others are averaged in, and the barriers are unsound if they are the majority. VASP is version 6.6.1, in our patched build r9 for the channel, and our patched build r10 for the permittivity. Stacks and cells of the glass are tested by their structures, with limits of our own, and those that fail are left out of the means. A stack fails if no chain of bonds leads through its insulator, if it holds a molecule of N₂, or if it partly crystallised. A cell of the glass fails for either of the last two reasons, and also counts as partly crystallised if neighbouring cations' bond-order vectors q₆ overlap by over 0.5 on average. One with a bond between two anions is also run in r²SCAN on 2×2×2 k-points, and fails unless it has a gap of at least 0.5 eV there. Any that fail several tests are counted under only one. The method's own check against measurements was made without these tests. PET-MAD gives forces in two ways, as the gradient of its energy and by a quicker direct prediction, which needn't agree with it. The glass alone was quenched with the gradient. The stacks, and the glasses in the method's own check against measurements, were quenched with the direct forces. On average, the middles of the stacks' films are 88% as dense as the glass. The optical permittivity is from r²SCAN in VASP.", "check_against_measurements": {"summary": "Barriers for holes were compared with 18 photoemission values from three groups, mostly of simple oxides on GaN. A change of insulator within one group's values was 0.63 eV off, against 1.03 eV for predicting no change, but among the metal oxides alone it was hardly better than predicting no change. Barriers for electrons failed the same check (1.6 eV off, no better than no change), and oxynitrides, the interface's own dipole and the other properties are unchecked.", "properties": {"barrier for holes": {"bar": "missed, with an error in a change of 0.63 eV, where 0.5 was allowed and predicting no change gives 1.03", "least_change_taken_as_resolved": "0.65 eV"}}, "failed": {"barrier for electrons": "an error in a change of 1.63 eV, against a bar of 0.50 and 1.60 for predicting no change"}}, "known_limit": "Against 12 measured cases on GaN and SiC, ten of this method's conduction edges were within about 0.8 eV, as often high as low. MgO's was about 3 eV too low, and that of an oxide of Al and Ti 1.5 eV too high. So a change in the barrier for electrons between insulators was no better than predicting none.", "caveats": ["By our own rule, a cell is partly crystallised if its cations' strongest Bragg peak is over half a perfect crystal's. Glassy ones have 0.15 to 0.4 of it, and some lie between.", "The hybrid's gaps of these glasses can miss those of real films by about 2 eV either way. Silica's is 9.9 eV against a measured 8.9 (Afanas'ev and Stesmans, 2000), and MgO's barriers on GaN are 2.3 eV for holes and 0.1 for electrons, against a measured 1.2 and 2.8 (Supardan and colleagues, 2019)."], "against_photoemission": "This very pair wasn't compared. In the check's Al₂O₃ on 4H-SiC, the insulator's conduction edge over the channel's valence edge is 0.82 eV below one group's measured value, and the barrier for holes is 0.71 eV above one group's measured value. In the check's Al₂Hf₂O₇ on 4H-SiC, the insulator's conduction edge over the channel's valence edge is 0.24 eV below one group's measured value, and the barrier for holes is 1.01 eV above one group's measured value. This design may miss by another amount.", "percent_of_stacks_with_a_gap": 100.0, "channel_gap_ev": 3.137, "values": {"electron_barrier_ev": 1.16, "hole_barrier_ev": 2.267, "insulator_gap_ev": 6.565, "density_g_cm3": 3.316, "optical_permittivity": 3.418}, "standard_errors_of_sampling": {"electron_barrier_ev": 0.173, "hole_barrier_ev": 0.167, "insulator_gap_ev": 0.139, "density_g_cm3": 0.032, "optical_permittivity": 0.026}, "tests_of_the_structures": {"stacks": {"calculated": 10, "passed": 10}, "cells_of_the_glass": {"calculated": 6, "passed": 6}}, "definitions": "The barrier for holes is the channel's valence edge less the insulator's, and that for electrons is the insulator's conduction edge less the channel's. By our own rule, the glass's valence edge passes over one filled level for every 20 anions, which in oxides usually puts it 0.2 to 0.7 eV under the highest, and with nitrogen can put it further. Its conduction edge passes over up to as many empty levels that are spread over fewer than ten atoms.", "run_times": ["r²SCAN and HSE06 on the channel's crystal in our DFT code (8 atoms): 8 s on 16 vCPUs (Intel Xeon).", "melt and quench of the insulator on the channel with PET-MAD, 10 runs (285 atoms): 828 to 1,966 s each on 16 vCPUs (AMD EPYC, Intel Xeon).", "r²SCAN relaxation of the stack in our DFT code, 10 runs (381 atoms): 165 to 398 s each on 16 vCPUs (AMD EPYC).", "melt, quench and vibrations of the glass with PET-MAD, on its energy's gradient, 6 runs (115 atoms): 4,262 to 4,514 s each on 4 vCPUs (AMD EPYC).", "r²SCAN relaxation of the glass in our DFT code, 6 runs (115 atoms): 136 to 219 s each on 16 vCPUs (AMD EPYC, Intel Xeon).", "levels of the glass in our DFT code, once with HSE06 and twice with dielectric-dependent PBE0, 6 runs (115 atoms): 196 to 731 s each on 16 vCPUs (AMD EPYC, Intel Xeon)."]}